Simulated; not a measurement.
{"formula": "Ni6RuCu", "space_group": "P4/mmm", "property": "relaxed structure and formation energy", "method": {"name": "r²SCAN", "program": "dft", "known_error": "On magnetic metals in our tests, it missed measured formation enthalpies by 0.08 eV per atom and volumes by 2% on average. Its competing phases and elements may have used any of our builds. Put on one zero, their energies agreed within 0.13 meV per atom in nine of ten, but about one magnetic run in fifty ended in another state."}, "notes": ["A learned potential took the relaxation's first steps, and DFT finished it. No distortion of lower symmetry was looked for, except any that an order of spins or orbitals brings, so the crystal may be unstable against one.", "The hull is built from a list of measured and predicted phases of these elements, in the same method. Most of those were relaxed by a learned potential and then loosely by DFT, which in a few left the potential's cell as it was.", "In our tests the cohesive energies of 22 transition metals missed by 0.4 eV per atom on average, and a compound carries its elements' errors in proportion.", "The states at the Fermi level are averaged over about 0.1 eV.", "A label such as Ni1 counts that element's sites, in the structure's order.", "The formation energy is relative to ferromagnetic fcc Ni, hcp Ru and fcc Cu.", "Our list of phases has no other structure of this formula, so none was compared.", "The calculation leaves out spin–orbit coupling, which is strong on Ru, and can change or remove the moments, and with them the order and any gap.", "r²SCAN can give a metal moments that are too large, or that the real one lacks, and can choose the wrong order."], "structure": {"cell": {"a": 3.558, "c": 7.046}, "sites": [["Ni", "1a", 0, 0, 0], ["Ni", "1b", 0, 0, 0.5], ["Ni", "4i", 0, 0.5, 0.254], ["Ru", "1c", 0.5, 0.5, 0], ["Cu", "1d", 0.5, 0.5, 0.5]], "relaxed_in": "r²SCAN", "before_relaxation": {"source": "a calculated one from the Alexandria database", "space_group": "P4/mmm", "cell": {"a": 3.582, "c": 7.087}, "sites": [["Ni", "1a", 0, 0, 0], ["Ni", "1b", 0, 0, 0.5], ["Ni", "4i", 0, 0.5, 0.2512], ["Ru", "1c", 0.5, 0.5, 0], ["Cu", "1d", 0.5, 0.5, 0.5]]}}, "values": {"formation_energy_eV_per_atom": 0.061, "energy_above_hull_meV_per_atom": 61, "cohesive_energy_eV_per_atom": 4.7, "band_gap_eV": 0.0, "states_at_fermi_level_per_eV_per_atom": 0.81, "unenhanced_sommerfeld_coefficient_mJ_per_K2_per_mol_of_atoms": 1.92, "density_g_per_cm3": 9.62, "volume_Å3_per_atom": 11.15, "magnetic_order": "ferromagnetic", "kind_of_order_is_decided_in_this_method": true, "net_moment_μB_per_formula_unit": 5.96, "dimensions_of_bonding": 3, "is_polar": false, "nearest_neighbours_Å": {"Ni–Cu": 2.48, "Ni–Ni": 2.48, "Ni–Ru": 2.52}, "neighbours": {"Ni1": "4 Ru at 2.52 Å and 8 Ni at 2.52 Å [cuboctahedron]", "Ni2": "8 Ni at 2.48 Å and 4 Cu at 2.52 Å [cuboctahedron]", "Ni3": "8 Ni (2 at 2.48 and 6 at 2.52 Å), 2 Cu at 2.48 Å and 2 Ru at 2.52 Å [cuboctahedron]", "Ru": "12 Ni at 2.52 Å [cuboctahedron]", "Cu": "12 Ni (8 at 2.48 and 4 at 2.52 Å) [cuboctahedron]"}, "shortest_distances_of_other_pairs_Å": {"Ru–Cu": 3.52, "Ru–Ru": 3.56, "Cu–Cu": 3.56}, "lowest_mixture_of_other_formulas": [{"formula": "Ni", "share_of_atoms": 0.75}, {"formula": "Cu", "share_of_atoms": 0.125}, {"formula": "Ru", "share_of_atoms": 0.125}], "energy_above_that_mixture_meV_per_atom": 61}, "run_times": {"relaxation_and_ground_state": ["The learned potential PET-OMat, first guess at the structure, which DFT may not use (8 atoms): 10 s on 4 vCPUs (AMD EPYC).", "r²SCAN single point, 16 runs (8 atoms): from 11 s (384 k-points, light settings) to 53 s (968 k-points, spin-polarised) on 4 vCPUs (Intel Xeon), summing to 6.3 min.", "r²SCAN single point, 3 runs (16 atoms, spin-polarised): from 17 s to 54 s (both of those: 192 k-points, light settings) on 16 vCPUs, summing to 2.0 min.", "r²SCAN relaxation, 2 runs (spin-polarised): 6 s (8 atoms, 432 k-points, 4 steps) and 56 s (16 atoms, 216 k-points, 6 steps) on 16 vCPUs.", "r²SCAN relaxation (8 atoms, 432 k-points, 6 steps): 10 s on 4 vCPUs (AMD EPYC).", "r²SCAN single point, 4 runs (16 atoms, spin-polarised, light settings): from 27 s to 3.3 min (both of those: 192 k-points) on 16 vCPUs, summing to 5.3 min.", "r²SCAN single point with band energies (8 atoms, 968 k-points, bands at 233 k-points, spin-polarised): 29 s on 16 vCPUs (AMD EPYC).", "Together these used 2.8 vCPU-hours."]}}